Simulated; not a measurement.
{"step": "CH3C* → CH2C* + H*", "face": "TaSi₂(10-12)", "about": "Part of a network of reactions for the thermal atomic layer deposition of TaSi2 on itself. The slab was cut from the crystal at rev-vdW-DF2's lattice (a = 4.800, c = 6.586 Å), and is 7.6 Å thick, with its lowest 52% of atoms held and Si outermost. In rev-vdW-DF2 it had the lowest surface energy of 24 endings of 6 low-index faces that aren't polar, each in its smallest cell, at chemical potentials midway between those of the film's equilibria with its two neighbouring solids. In rev-vdW-DF2's tests of this slab with Cl, CO and an adatom, a finer k-mesh than the energies' moved an energy of adsorption by up to 0.009 eV (0.6%), a wider cell (where the site was the same) by 0.01 eV (0.7%), and more held layers by 0.06 eV (3.8%), where the percentages are of those energies' mean size.", "method": "Plane-wave PAW DFT in our DFT code. rev-vdW-DF2 made the structures and vibrations, from starts that learned potentials proposed, and r²SCAN+rVV10, optB88-vdW and RPBE are single points on those structures. optB88-vdW is close kin to rev-vdW-DF2, so their agreement shows little, and RPBE has no dispersion, so it binds large fragments too weakly. A star marks what is adsorbed. Each fragment is alone in its cell on a clean face, where a film that grows is crowded and rough. Energies are electronic, with no zero-point energy unless they say so. The slab is Ta27Si60, with its lowest 45 atoms held, in a cell of 1.53 nm² by 22.5 Å, with a dipole correction. Its k-mesh is 2×2 shifted for structures and 3×3 shifted for energies, which are extrapolated from a Gaussian smearing of 0.2 eV. Each energy had a search for lower electronic states. rev-vdW-DF2's also tested for a magnet, and the other methods have spin only where it found one. Wavenumbers are with the slab held still, so by the reduced mass the stretch of a bond to one of its atoms is too low, by up to about half where that atom is much the lighter. Reactants and products are each at their lowest found, and apart, from runs that aren't among those timed here. Atoms count as bonded within 1.22 times the sum of their covalent radii plus 0.1 Å, and hollows of different stacking aren't told apart.", "search": "The learned potential PET-MAD began 18 scans and 40 guesses with the bonds half made, and refined the lowest, which it also tried at 24 other places. Another learned potential climbed from 32 copies of the lowest tops. DFT tried 4 of the lowest paths, and a lower one may exist. Moves between sites and conformers are taken to be faster than the step. One calculator jumped between all these structures, which is the likely cause of any warning on its trajectory's energy.", "known_errors": ["Against 15 barriers of small molecules on Ru, Rh, Ir and NiAl, derived from measurements (three are those of functionals that match molecular beams, one of them RPBE), the mean absolute error was 0.41 eV (46% of the mean size) in rev-vdW-DF2, 0.50 (55%) in r²SCAN+rVV10, 0.35 (39%) in optB88-vdW and 0.16 (18%) in RPBE. On average rev-vdW-DF2 put the 7 from the gas 0.56 eV (77%) too low, the 5 splittings on the surface 0.29 eV (31%) too low and the 3 recombinations 0.28 eV (22%) too high. In rev-vdW-DF2, 29 differences between them of over 0.2 eV (0.87 on average) were 58% off, and 86% had the right sign. So rev-vdW-DF2 missed our pass mark (0.2 eV and 25%, with differences under 50% off and 85% right in sign). RPBE met it. Trends between faces are barely tested. No measured case had a halogen, a precursor or a large ligand, or was on Mo or a silicide.", "A random 162 steps were searched again on PET-MAD alone, about three times as hard and from another seed. In rev-vdW-DF2 its top was over 0.1 eV lower (about 14% of a typical barrier) in 24, and that much higher in 11. Only 10 of the lower ones were converged saddles that lead to the products, and those were at most 0.5 eV lower.", "As a test of the program alone, VASP made r²SCAN+rVV10 single points on the same structures for 1099 steps of smaller fragments without spin. Its barriers differed from our DFT code's by a mean 0.004 eV (0.6% of their mean size), and by at most 0.03."], "outcome": "The top is a saddle that was converged on DFT's forces, with a negative curvature along its mode. DFT relaxations from its two sides gave the structures before and after it. Those could stop at 0.05 eV/Å, so either may be a shelf and no true minimum.", "top_above_the_reactants_eV": {"rev-vdW-DF2": 0.84, "r²SCAN+rVV10": 0.87, "optB88-vdW": 0.9, "RPBE": 1.02, "range": "0.18 eV, 20% of their mean size (0.06 eV without RPBE)"}, "reaction_energy_eV": {"rev-vdW-DF2": 0.12, "r²SCAN+rVV10": 0.09, "optB88-vdW": 0.19, "RPBE": 0.33, "range": "0.24 eV, 132% of their mean size (0.10 eV without RPBE)", "signs": "agree"}, "rates": {"about": "By transition-state theory, at kT/h over the highest in free energy of the top and the two sides, with no tunnelling, diffusion or count of equivalent paths. Where two fragments meet, a constant is per site, and is to be multiplied by both coverages. The adsorbate's atoms vibrate harmonically on a rigid slab, with imaginary modes and those under 50 cm⁻¹ raised to that, which understates the entropy of what is loosely bound.", "°C": [200, 300, 400], "forward": {"rev-vdW-DF2_zero_point_change_to_the_top_eV": -0.17, "rev-vdW-DF2_prefactor_over_the_top_at_300_°C_per_s": "4.1e+12", "log10_rate_constant_per_s": {"rev-vdW-DF2": [5.4, 6.7, 7.7], "r²SCAN+rVV10": [5.1, 6.4, 7.4], "optB88-vdW": [4.8, 6.2, 7.2], "RPBE": [3.5, 5.1, 6.3], "range": [1.9, 1.6, 1.4], "range_without_RPBE": [0.6, 0.5, 0.5]}}, "backward": {"rev-vdW-DF2_zero_point_change_to_the_top_eV": -0.04, "rev-vdW-DF2_prefactor_over_the_top_at_300_°C_per_s": "9.8e+12", "log10_rate_constant_per_s": {"rev-vdW-DF2": [5.7, 7.0, 7.9], "r²SCAN+rVV10": [5.1, 6.5, 7.5], "optB88-vdW": [5.9, 7.2, 8.1], "RPBE": [6.0, 7.3, 8.2], "range": [0.9, 0.8, 0.7], "range_without_RPBE": [0.8, 0.7, 0.6]}}}, "in_rev-vdW-DF2": {"apart": {"CH3C*": "C to 2 Si and 1 Ta", "CH2C*": "C to 1 Si and 2 Ta; C to 1 Ta", "H*": "H to 1 Si and 1 Ta"}, "along_the_path": {"before": {"eV_against_the_top_on_the_structures_mesh": -0.41, "parting_C2–H4_Å": 1.15, "bonded": "C to 1 Si and 2 Ta; C to 1 Ta; H to 1 Ta"}, "top": {"eV_against_the_top_on_the_structures_mesh": 0.0, "parting_C2–H4_Å": 1.62, "bonded": "C to 1 Si and 2 Ta; C to 1 Ta; H to 1 Si and 1 Ta"}, "after": {"eV_against_the_top_on_the_structures_mesh": -0.12, "parting_C2–H4_Å": 2.22, "bonded": "C to 1 Si and 2 Ta; C to 1 Ta; H to 1 Si and 1 Ta"}}, "at_the_top": {"bonds_to_the_slab_Å": {"C1–Si(s)": [1.84], "C1–Ta(s)": [2.2, 2.27], "C2–Ta(s)": [2.53], "H4–Si(s)": [1.86], "H4–Ta(s)": [1.95]}, "own_bonds_Å": {"C1–C2": 1.42, "C2–H3": 1.1, "C2–H5": 1.1}, "bader_charge_e": -1.6, "bader_charges_e": {"C1": -1.32, "C2": -0.12, "H3": 0.05, "H4": -0.25, "H5": 0.04}, "work_function_eV": {"clean": 4.94, "with_it": 4.68}, "d_band_centre_of_the_bonded_atoms_when_clean_eV": 0.59, "largest_move_of_a_slab_atom_Å": 0.72, "wavenumbers_cm-1": "833i 185 314 375 379 489 566 856 1027 1052 1261 1407 1423 2941 3030", "structure_Å": "C1 0.00 0.00 0.08; C2 0.88 0.39 1.12; H3 1.21 -0.33 1.88; H4 2.25 0.97 0.48; H5 0.82 1.42 1.49; Ta(s) -1.08 1.01 -1.55; Ta(s) 1.93 -0.09 -1.12; Si(s) -1.11 -1.44 -0.15; Si(s) 2.88 2.42 -0.49"}}, "run_times": ["a search for a fragment's poses with the learned potential PET-MAD (92 atoms): 113 s on 16 vCPUs (AMD EPYC).", "a search for a step's saddles with the learned potential PET-MAD (92 atoms): 497 s on 16 vCPUs (Intel Xeon).", "rev-vdW-DF2 search for a saddle and its ends in our DFT code, with the learned potential PET-MAD choosing the steps, 2 runs (92 atoms): 421 to 1,049 s each on 16 vCPUs (AMD EPYC, Intel Xeon).", "rev-vdW-DF2 relaxation of a slab in our DFT code (87 atoms): 36 s on 16 vCPUs (AMD EPYC).", "rev-vdW-DF2 single point on a slab in our DFT code, with a search for lower electronic states, 3 runs (87 to 92 atoms): 24 to 279 s each on 16 vCPUs (AMD EPYC).", "r²SCAN+rVV10 single point on a slab in our DFT code, with a search for lower electronic states, 2 runs (87 to 92 atoms): 109 to 181 s each on 16 vCPUs (AMD EPYC).", "optB88-vdW single point on a slab in our DFT code, with a search for lower electronic states, 2 runs (87 to 92 atoms): 45 to 87 s each on 16 vCPUs (AMD EPYC, Intel Xeon).", "RPBE single point on a slab in our DFT code, with a search for lower electronic states, 2 runs (87 to 92 atoms): 39 to 63 s each on 16 vCPUs (AMD EPYC).", "searches for saddles and their ends with a learned potential, and not DFT (92 atoms): 14 s on one shared H100.", "rev-vdW-DF2 force constants of an adsorbate by finite differences in our DFT code (92 atoms): 1,710 s on 16 vCPUs (Intel Xeon)."]}